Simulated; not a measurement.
{"series": "On amorphous SiO₂ with 1.4 free OH per nm², one Si atom takes one CF₃COO after another", "what_changes": "their number", "about": "These values are gathered from the members' own records, and the series may have further members that aren't given here. A pair of members is compared in the methods that have both. The methods disagree on it if two put it in opposite orders, each by more than any stated margin, and it's otherwise too close to tell if one is within that margin. Signs are counted likewise. A percentage is null where the mean size is within the margin. Agreement between methods doesn't show that they're right.", "quantities": [{"quantity": "the energy to take up the last ligand from its acid, in eV", "methods_and_checks": ["A model of a step in thermal atomic layer etching. Materials and reagents are varied systematically, so this pair needn't be a known or workable etch. Each value is the energy of its equation's right side less the left, so a large positive one is a very unfavourable step. What isn't in square brackets is a gas. Each gas is the one written molecule, though some would condense or form dimers, as those of Al and Ga do strongly. Plane-wave PAW DFT, with no zero-point terms. Learned potentials proposed the structures, r²SCAN+rVV10 converged them, and any other method is a single point on those. RPBE has no dispersion term, so can put a state that dispersion binds, as it does a large adsorbed molecule, far too high. This sort missed our check against whether acetylacetone etches oxide powders continuously, a little or not at all, which tests only an order. Over 9 cases, the energy of an atom's whole removal from one flat face in r²SCAN+rVV10 put 7 of 20 like pairs (35%) in the measured order, where the mark was 75% and chance gives 50%. So these energies alone don't tell which oxides an acid etches. No other acid was tested. Split afterwards, 4 of 6 pairs of one valence were right, but only 3 of the other 14. The likely reason is that these energies lack the entropy of the gas that is used up, and so favour a metal that takes more ligands. With two or more ligands on the atom, one search alone can miss a far lower form. "], "members": [{"member": "1", "note": "[surface] + CF₃COOH → [Si with 1 CF₃COO, 1 H]. By a learned potential, the surface with 1 CF₃COO on its Si atom and 1 H on its O atoms is metastable by about 0.2 eV. The reacting Si is in a strained three-membered ring, so it's probably more reactive than most of a silica surface. The whole face can rebuild to a lower form. Its own record lists a doubt.", "r²SCAN+rVV10": -1.86, "HSE06-D3(BJ)": -1.83, "rev-vdW-DF2": -1.55, "RPBE": -0.74, "ωB97M-V": -1.77}, {"member": "2", "note": "[Si with 1 CF₃COO, 1 H] + CF₃COOH → [Si with 2 CF₃COO, 2 H]. With 2 CF₃COO, 1 of the surface's own O has changed site. That state's energy includes this, on which the methods can differ much. By a learned potential, the surface with 2 CF₃COO on its Si atom and 2 H on its O atoms is metastable by about 0.8 eV. The reacting Si is in a strained three-membered ring, so it's probably more reactive than most of a silica surface. The whole face can rebuild to a lower form. Its own record lists a doubt.", "r²SCAN+rVV10": -1.27, "HSE06-D3(BJ)": -1.03, "rev-vdW-DF2": -1.0, "RPBE": 0.09, "ωB97M-V": -1.24}, {"member": "3", "note": "[Si with 2 CF₃COO, 2 H] + CF₃COOH → [Si with 3 CF₃COO, 3 H]. With 2 CF₃COO, 1 of the surface's own O has changed site. That state's energy includes this, on which the methods can differ much. With 3 CF₃COO, 1 of the surface's own O has changed site. That state's energy includes this, on which the methods can differ much. With 3 CF₃COO, the Si atom has moved 2.3 Å from its site, and is already partly removed. By a learned potential, the surface with 2 CF₃COO on its Si atom and 2 H on its O atoms is metastable by about 0.8 eV. The reacting Si is in a strained three-membered ring, so it's probably more reactive than most of a silica surface. The whole face can rebuild to a lower form. Its own record lists a doubt.", "r²SCAN+rVV10": -0.34, "HSE06-D3(BJ)": -0.37, "rev-vdW-DF2": -0.33, "RPBE": -0.23, "ωB97M-V": -0.35}, {"member": "4", "note": "No reliable value was found."}], "agreement": {"margin": 0.03, "all methods but RPBE": {"on_each_member's_sign": {"agree": 3, "disagree": 0}, "on_each_pair's_order": {"agree": 3, "disagree": 0}}, "all methods": {"on_each_member's_sign": {"agree": 2, "disagree": 1}, "on_each_pair's_order": {"agree": 2, "disagree": 1}}, "HSE06-D3(BJ) against r²SCAN+rVV10": {"on_each_member's_sign": {"agree": 3, "disagree": 0}, "on_each_pair's_order": {"agree": 3, "disagree": 0}, "mean_difference": 0.08, "mean_absolute_difference_as_percent_of_the_mean_size": 8.6, "mean_absolute_difference_in_changes_between_members_as_percent_of_their_mean_size": 17.8}, "rev-vdW-DF2 against r²SCAN+rVV10": {"on_each_member's_sign": {"agree": 3, "disagree": 0}, "on_each_pair's_order": {"agree": 3, "disagree": 0}, "mean_difference": 0.197, "mean_absolute_difference_as_percent_of_the_mean_size": 17.0, "mean_absolute_difference_in_changes_between_members_as_percent_of_their_mean_size": 19.7}, "ωB97M-V against r²SCAN+rVV10": {"on_each_member's_sign": {"agree": 3, "disagree": 0}, "on_each_pair's_order": {"agree": 3, "disagree": 0}, "mean_difference": 0.0367, "mean_absolute_difference_as_percent_of_the_mean_size": 3.7, "mean_absolute_difference_in_changes_between_members_as_percent_of_their_mean_size": 6.6}, "RPBE against r²SCAN+rVV10": {"on_each_member's_sign": {"agree": 2, "disagree": 1}, "on_each_pair's_order": {"agree": 2, "disagree": 1}, "mean_difference": 0.863, "mean_absolute_difference_as_percent_of_the_mean_size": 74.6, "mean_absolute_difference_in_changes_between_members_as_percent_of_their_mean_size": 82.2}}}]}